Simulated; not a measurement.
{"formula": "Ag7Zr6F31", "space_group": "R-3", "property": "band gap", "method": {"name": "HSE06, without phonons or spin–orbit coupling, but for the values that name the coupling", "program": "dft", "known_error": "In our tests on ten ionic halides to which it gave 4 to 6 eV, HSE06 was 1.1 to 2.6 eV narrower than the measured band gap."}, "notes": ["Coordinates of k are in the reciprocal axes of the conventional cell."], "values": {"band_gap_eV": 4.87, "gap_type": "indirect, but nearly direct", "valence_top_at": "zone-boundary point k = (0.5, 0, 0.5)", "conduction_bottom_at": "Γ", "least_direct_gap_eV": 4.89, "least_direct_gap_at": "Γ", "band_gap_with_spin_orbit_eV": 4.77}, "structure": {"cell": {"a": 13.959, "c": 9.751}, "sites": [["Ag", "3a", 0, 0, 0], ["Ag", "18f", 0.0287, 0.4453, 0.6568], ["Zr", "18f", 0.0541, 0.8661, 0.3292], ["F", "3b", 0, 0, 0.5], ["F", "18f", 0.0229, 0.4475, 0.9261], ["F", "18f", 0.0363, 0.9108, 0.7174], ["F", "18f", 0.0413, 0.429, 0.4032], ["F", "18f", 0.048, 0.2104, 0.4976], ["F", "18f", 0.0547, 0.8752, 0.1175]], "relaxed_in": "r²SCAN", "starting_structure": "a measured one from the Crystallography Open Database"}, "ground_state": {"method": "r²SCAN", "program": "dft", "energy_above_hull_meV_per_atom": 0, "band_gap_eV": 3.28, "magnetic_order": "none"}, "notes_on_the_results": {"notes": ["The gap with spin–orbit coupling is HSE06's, less the 0.10 eV that the coupling takes from the gap in r²SCAN on this structure."]}, "run_times": {"this_property": ["HSE06 single point with band energies (44 atoms, 3×3×3 k-mesh, bands at 3 k-points): 84 s on 32 vCPUs (AMD EPYC).", "r²SCAN+SOC single point with band energies (44 atoms, 3×3×3 k-mesh, with a search for the band edges over many further k-points): 42 s on 16 vCPUs (AMD EPYC).", "Together these used 56 vCPU-minutes.", "Of these, the runs added for a study of the band edges with spin–orbit coupling (methods run: r²SCAN+SOC) used 11 vCPU-minutes.", "A calculation may also rest on runs that weren't added for it."]}}